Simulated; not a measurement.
{"formula": "SrCa4(PO4)3F", "space_group": "P6_3", "property": "orbital make-up of the electronic states", "method": {"name": "r²SCAN, with Löwdin's projections of the states", "program": "our DFT code", "known_error": "In our tests on 61 crystals, our DFT code and VASP agreed within 0.05 eV on a centre and 1 point on a share nine times in ten, but another choice of orbitals often changes a share by 10 to 60% of itself, and typically moves a centre by 0.1 eV, or by 0.3 for an early metal's d and 0.7 for a metal's p."}, "notes": ["Our DFT code projects the states on free atoms' orbitals, made orthogonal by Löwdin's method, and our own script averages over energy, so counts and shares are approximate.", "A shell's centre is the mean energy of the middle 80% of its filled states, over all its element's atoms, and its marks are the means around their 10% and 90% points. Its count includes its share of the bonds, so a formally empty shell has one too.", "What a shell has below the lowest energy that is counted, as in the 2s bands of N, O and F, is left out, so its count can be short.", "Energies are from the valence-band top, and states are counted down to −12 eV. A shell may have gaps between its marks, so its centre is a mean and needn't be a level. Weight in a distant band can pull a mark far out, and the centre too.", "The shares of the highest filled and the lowest empty state are means over any states that are degenerate with them. Those within 0.3 eV can differ, since a flatter band nearby can outweigh that state.", "The empty d shells of Sr and Ca are projected on for the shares, and not for the counts.", "The d shells of Sr and Ca are wide enough to take in part of the neighbours' states, so their weight in the filled states can be too high.", "The remaining notes are on the crystal's structure and ground state.", "The gap in r²SCAN is typically 20 to 30% too narrow, by our tests."], "caution": "Some of these results are doubtful; see the notes after them.", "structure": {"cell": {"a": 9.402, "c": 6.987}, "sites": [["Sr", "2b", "1/3", "2/3", -0.0023], ["Ca", "2b", "1/3", "2/3", 0.4977], ["Ca", "6c", 0.0071, 0.2476, 0.2475], ["P", "6c", 0.0278, 0.3927, 0.7497], ["O", "6c", 0.0752, 0.3247, 0.5756], ["O", "6c", 0.0956, 0.3517, 0.9293], ["O", "6c", 0.113, 0.5817, 0.7306], ["O", "6c", 0.1597, 0.6844, 0.2636], ["F", "2a", 0, 0, 0.2686]], "relaxed_in": "r²SCAN", "starting_structure": "a calculated one from the Materials Project"}, "values": {"filled_shells": {"P 3p": {"electrons_per_atom": 1.0, "centre_eV": -4.61, "lower_mark_eV": -5.1, "upper_mark_eV": -3.1}, "O 2p": {"electrons_per_atom": 5.1, "centre_eV": -2.29, "lower_mark_eV": -5.3, "upper_mark_eV": -0.3}, "F 2p": {"electrons_per_atom": 5.8, "centre_eV": -2.62, "lower_mark_eV": -3.0, "upper_mark_eV": -2.0}}, "shares_within_0.3_eV_of_the_valence_band_top_percent": {"O 2p": 96, "Ca 3d": 2, "the rest": 1}, "shares_within_0.3_eV_of_the_conduction_band_bottom_percent": {"Ca 3d": 6, "O 2p": 3, "Sr 4d": 2, "the rest": 88}, "shares_of_the_highest_filled_state_percent": {"O 2p": 98, "Ca 3d": 1, "the rest": 1}, "shares_of_the_lowest_empty_state_percent": {"Ca 3d": 4, "Sr 4d": 2, "O 2p": 1, "the rest": 93}}, "ground_state": {"method": "r²SCAN", "program": "our DFT code", "energy_above_hull_meV_per_atom": 4, "magnetic_order": "none"}, "notes_on_the_results": {"notes": ["The rest of the states lies in shells that aren't named, such as most elements' outer s, or in no orbital, as between the atoms. At the conduction-band bottom it is so large that the named shells are a poor description. Most metals' empty p shells aren't projected on, so their neighbours' counts and shares take in part of that weight."]}, "run_times": {"this_property": ["Our DFT code, r²SCAN single point with density of states, 2 runs (42 atoms, 36 k-points, 392-point k-mesh for the density of states): 99 s to 1.8 min each on 16 vCPUs (AMD EPYC).", "Of these, the runs added for the analysis of the shells (methods run: r²SCAN) used 26 vCPU-minutes.", "Of these, the runs added for the analysis of the band edges (methods run: r²SCAN) used 28 vCPU-minutes.", "A calculation may also rest on runs that weren't added for it."]}}